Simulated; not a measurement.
{"property": "adsorption energy", "adsorbate": "tBuCOOH", "adsorbate_name": "pivalic acid", "adsorbate_formula": "C5H10O2", "surface": "Mo(110), with half a layer of O in threefold hollows (2×1)", "series": ["Adsorption of the carboxylic acids, RCOOH, on Mo(110), with half a layer of O in threefold hollows (2×1), changing the group R", "Adsorption of tBuCOOH on the metals, nitrides and oxides that meet in selective deposition, changing the surface"], "definition": "The energy of the slab with one adsorbate, less those of the relaxed clean slab and the free adsorbate, so that a negative one means binding. It has no zero-point, thermal or spin–orbit term.", "method": "Plane-wave PAW DFT, with a dipole correction and Gaussian smearing of 0.2 eV, extrapolated to none. r²SCAN+rVV10 relaxed the slabs at a cutoff of 570 eV with a Γ-centred 3×3 mesh. rev-vdW-DF2 and vdW-DF2 each relaxed the lowest structure and its references again, with no search of its own (so a looser form may be lower in it) and with the slab scaled to its own lattice, at 510 eV (570 for vdW-DF2). The free adsorbate is in a box, at Γ with 0.01 eV of smearing, relaxed from a conformer that the learned potential OrbMol chose. The DFT code's cutoffs are the middle of a smooth edge, and its single points have its search for lower electronic states. The slab's runs have no spin.", "slab": "The slab was cut from the bulk crystal, with 4 atomic layers. The lowest 2 are held at the bulk's places. Its cell has 64 Mo and 8 O, and one adsorbate on one side, which is 0.89 per nm².", "search": "The learned potential PET-MAD with D3 and another learned potential proposed poses from 240 starts and 48 further moves. DFT took a few steps in 10 trials, and went on to relax 4. The search was for the whole molecule, and didn't look for its reactions, whose products may lie much lower. Starts were put in contact, so a barrier may lie between the gas and a structure here.", "known_errors": "This sort of face wasn't checked against measurements. On others r²SCAN+rVV10 mostly bound small adsorbates too strongly, with mean errors of 23% for atoms, radicals and CO on bare metals, 31% for other molecules there and 41% on bare conducting compounds. Against the RPA on its own structures, on Cu, Ru, Mo and TiN, r²SCAN+rVV10 bound molecules more strongly by 0.42 eV on average (44%, in 38 cases), and atoms and radicals by 0.45 eV (12%, in 17). rev-vdW-DF2 did so by 21% and 13%. In 70 random cases, two searches that were at least as thorough as this one differed by over 0.05 eV in five (by up to 1.2 eV, or about 50%), and in a sixth only one of them found a minimum with the molecule whole. So a lower structure is missed in a few per cent or more. In 25 cases, 1.3 to 2 times the area moved the energy by 0.02 eV on average (1%), and 0.19 at most. On ten metallic faces two more held layers moved CO's and O's energies by 0.06 eV on average (2%), and by 0.13 at most.", "notes": ["The pattern of O is borrowed from W(110)."], "adsorption_energy_eV": {"r²SCAN+rVV10": -1.63, "rev-vdW-DF2": -1.41, "vdW-DF2": -1.15}, "agreement": "The 3 functionals agree on the sign. They span 0.48 eV, or 29% of r²SCAN+rVV10's value.", "log10_of_the_desorption_rate_per_s": {"about": "Only an estimate, which takes the binding energy for the barrier. Its prefactor of 1e16 per second is assumed, and could be off by two or three powers of ten. Each 0.1 eV of error in the energy is about another, and r²SCAN+rVV10 mostly binds too strongly, so the true rate is probably higher, and may lie outside the range. A reaction may come first.", "150 °C": {"r²SCAN+rVV10": -3, "range_over_the_functionals": [-3, 2]}, "300 °C": {"r²SCAN+rVV10": 2, "range_over_the_functionals": [2, 6]}}, "in_r²SCAN+rVV10": {"geometry": {"about": "A bond here is a distance within 0.4 Å of the sum of two covalent radii, or 0.3 Å with H.", "binding": "1 of its O is bonded to 2 Mo of the surface. It donates 1 hydrogen bond.", "bonds_to_the_surface": {"adsorbate O (which had bonds to 1 C) to surface Mo (which had 1 O among its neighbours)": {"ang": [2.22], "bond_index_ICOBI": [0.27]}, "adsorbate O (which had bonds to 1 C) to surface Mo (which had 2 O among its neighbours)": {"ang": [2.4], "bond_index_ICOBI": [0.14]}}, "hydrogen_bonds_ang": [{"adsorbate O–H···O": 1.45}], "height_of_its_lowest_O_over_the_outermost_O_ang": 0.79, "its_most_changed_bonds_free_and_adsorbed_ang": {"O–H": [[0.968, 1.041]], "C–O": [[1.357, 1.286], [1.205, 1.266]], "C–C": [[1.519, 1.507], [1.535, 1.544], [1.535, 1.53], [1.525, 1.529]]}, "largest_move_in_the_slab_but_for_H_ang": {"O": 0.13}, "shortest_distance_to_its_periodic_images_ang": 6.62}, "parts_of_the_energy_eV": {"straining_the_slab": 0.15, "straining_the_adsorbate": 0.35, "joining_the_two_in_those_shapes": -2.13}, "rVV10's_term_within_the_whole_eV": -0.51, "bader_charges_e": {"net_on_the_adsorbate's_atoms": 0.02, "at_its_closest_bonds_before_and_after": {"surface Mo (which had 1 O among its neighbours)": [0.37, 0.53], "adsorbate O (which had bonds to 1 C)": [-1.23, -1.28], "surface Mo (which had 2 O among its neighbours)": [0.62, 0.75]}}, "dipole_of_the_free_adsorbate_debye": 1.76, "work_function_clean_and_covered_eV": [5.17, 4.2], "d_band_centre_of_the_clean_site_from_the_fermi_level_eV": {"Mo": -0.37}, "other_relaxed_structures": [{"binding": "1 of its O is bonded to 2 Mo of the surface. It donates 1 hydrogen bond.", "closest_bonds": ["adsorbate O (which had bonds to 1 C) to surface Mo (which had 1 O among its neighbours), 2.22 Å", "adsorbate O (which had bonds to 1 C) to surface Mo (which had 2 O among its neighbours), 2.41 Å"], "energy_from_the_same_zero_eV": -1.6}], "structure": {"about": "In Å, from the slab's nearest atom, with z along the outward normal.", "cell_ang": [[10.891, 0.0, 0.0], [-3.63, 10.268, 0.0], [0.0, 0.0, 29.0]], "adsorbate": ["C -4.04 1.24 2.74", "C -3.38 -0.14 2.98", "C -4.44 -1.24 2.87", "C -2.72 -0.16 4.35", "C -2.35 -0.28 1.90", "O -2.65 -0.65 0.72", "O -1.14 0.04 2.20", "H -4.58 1.27 1.80", "H -3.29 2.04 2.75", "H -4.75 1.43 3.55", "H -5.16 -1.11 3.68", "H -4.96 -1.21 1.92", "H -3.99 -2.23 2.97", "H -2.00 0.65 4.47", "H -3.49 -0.06 5.12", "H -2.19 -1.11 4.52", "H -0.55 0.03 1.34"], "nearest_atoms_of_the_slab": ["O 0.00 0.00 0.00", "Mo -1.51 -0.90 -1.17", "Mo -4.11 -0.94 -1.16", "O -5.56 -0.01 -0.08", "O -4.65 -2.62 -0.08", "O -0.99 2.54 -0.07", "O -6.45 2.56 -0.08", "Mo -5.03 1.62 -1.21", "Mo -2.42 1.76 -1.30", "Mo 0.43 1.61 -1.21", "O 0.83 -2.58 -0.06", "Mo 1.35 -0.96 -1.20", "Mo -3.22 -3.54 -1.20", "Mo -6.96 -0.84 -1.27"]}}, "as_the_other_functionals_relaxed_it": {"rev-vdW-DF2": {"lattice_longer_by_percent": 0.1, "bond_from_its_O_to_Mo_ang": 2.23}, "vdW-DF2": {"lattice_longer_by_percent": 2.7, "binding": "1 of its O is bonded to 1 Mo of the surface. It donates 1 hydrogen bond.", "bond_from_its_O_to_Mo_ang": 2.32}}, "orbital_levels_from_the_vacuum_eV": {"about": "An empty level within 1.2 eV of the vacuum is left out.", "r²SCAN+rVV10": {"free_adsorbate": {"highest_filled": -6.61}}}, "runs_below": "They are those on the slab with its adsorbate, and any that ran out of memory. The references' had like inputs, and are left out with their warnings. The first steps were stopped after six on purpose, which the DFT code can call a failure.", "run_times": ["relaxations with a learned potential, and not DFT (89 atoms): 47 s on one shared H100.", "search for poses with the learned potential PET-MAD-S 1.6.0 and D3 (89 atoms): 684 s on 16 vCPUs (AMD EPYC).", "r²SCAN+rVV10 first steps from several poses in the DFT code, 3 runs (89 atoms): 1,032 to 2,290 s each on 8 vCPUs (AMD EPYC).", "r²SCAN+rVV10 relaxation, 4 runs (89 atoms): 1,056 to 2,006 s each on 8 vCPUs (AMD EPYC).", "r²SCAN+rVV10 single point, 3 runs (89 atoms): 292 to 556 s each on 16 vCPUs (AMD EPYC).", "run in the DFT code that needed more memory, 2 runs: 315 to 353 s each on 8 vCPUs (AMD EPYC).", "rev-vdW-DF2 relaxation (89 atoms): 533 s on 8 vCPUs (AMD EPYC).", "rev-vdW-DF2 single point (89 atoms): 83 s on 16 vCPUs (AMD EPYC).", "vdW-DF2 relaxation (89 atoms): 872 s on 16 vCPUs (AMD EPYC).", "vdW-DF2 single point (89 atoms): 109 s on 16 vCPUs (AMD EPYC)."]}